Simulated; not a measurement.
{"formula": "BiTh4Te3", "space_group": "P4/mmm", "property": "relaxed structure and formation energy", "method": {"name": "r²SCAN+rVV10", "program": "our DFT code"}, "notes": ["A learned potential took the relaxation's first steps, and DFT finished it. No distortion of lower symmetry was looked for, except any that an order of spins or orbitals brings, so the crystal may be unstable against one.", "The values with spin–orbit coupling rest on a further run, with no atom moved. All the others leave it out. In our tests on ThN and ThTe, the coupling raised the formation energy by 0.01 eV per atom in our DFT code, but by 0.06 and 0.03 in VASP.", "The hull is built from a list of measured and predicted phases of these elements, in the same method. Most of those were relaxed by a learned potential and then loosely by DFT, which in a few left the potential's cell as it was.", "In our tests the cohesive energies of Th to Cm missed by up to 1 eV per atom.", "Without spin–orbit coupling, which lowers free atoms of Tl, Pb, Bi and Po, the cohesive energy is too high.", "The states at the Fermi level are averaged over about 0.1 eV.", "A label such as Th1 counts that element's sites, in the structure's order.", "The formation energy is relative to rhombohedral Bi, fcc Th and trigonal Te.", "Our list of phases has no other structure of this formula, so none was compared.", "Thorium has no stable isotope, so this crystal is radioactive."], "structure": {"cell": {"a": 3.863, "c": 15.46}, "sites": [["Bi", "1a", 0, 0, 0], ["Th", "2h", 0.5, 0.5, 0.1248], ["Th", "2h", 0.5, 0.5, 0.3755], ["Te", "1b", 0, 0, 0.5], ["Te", "2g", 0, 0, 0.2526]], "relaxed_in": "r²SCAN+rVV10", "before_relaxation": {"source": "a calculated one from the Alexandria database", "space_group": "P4/mmm", "cell": {"a": 3.877, "c": 15.495}, "sites": [["Bi", "1a", 0, 0, 0], ["Th", "2h", 0.5, 0.5, 0.1252], ["Th", "2h", 0.5, 0.5, 0.3755], ["Te", "1b", 0, 0, 0.5], ["Te", "2g", 0, 0, 0.2529]]}}, "values": {"formation_energy_eV_per_atom": -1.137, "energy_above_hull_meV_per_atom": 9, "cohesive_energy_eV_per_atom": 5.57, "band_gap_eV": 0.0, "states_at_fermi_level_per_eV_per_atom": 0.53, "unenhanced_sommerfeld_coefficient_mJ_per_K2_per_mol_of_atoms": 1.25, "density_g_per_cm3": 10.94, "volume_Å3_per_atom": 28.84, "magnetic_order": "none", "formation_energy_with_spin_orbit_eV_per_atom": -1.123, "band_gap_with_spin_orbit_eV": 0.0, "states_at_fermi_level_with_spin_orbit_per_eV_per_atom": 0.55, "dimensions_of_bonding": 3, "is_polar": false, "nearest_neighbours_Å": {"Th–Te": 3.33, "Bi–Th": 3.34}, "neighbours": {"Bi": "8 Th at 3.34 Å [cube]", "Th1": "4 Bi at 3.34 Å, 4 Te at 3.37 Å and 6 Th (5 at 3.86 and 1 at 3.88 Å)", "Th2": "8 Te (4 at 3.33 and 4 at 3.34 Å) and 6 Th (1 at 3.85, 4 at 3.86 and 1 at 3.88 Å) [ThTe₈ cube]", "Te1": "8 Th at 3.34 Å", "Te2": "8 Th (4 at 3.33 and 4 at 3.37 Å)"}, "shortest_distances_of_other_pairs_Å": {"Bi–Bi": 3.86}, "lowest_mixture_of_other_formulas": [{"formula": "ThTe", "space_group": "Pm-3m", "share_of_atoms": 0.75, "formation_energy_eV_per_atom": -1.277, "structure_is_from": "the Materials Project"}, {"formula": "Th5Bi4", "space_group": "P6_3/mcm", "share_of_atoms": 0.141, "formation_energy_eV_per_atom": -0.709, "structure_is_by_analogy": true}, {"formula": "Th3Bi4", "space_group": "I-43d", "share_of_atoms": 0.109, "formation_energy_eV_per_atom": -0.816, "structure_is_from": "the Materials Project"}], "energy_above_that_mixture_meV_per_atom": 9}, "notes_on_the_results": {"notes": ["Through its 4 Te, Th1 shares a face with 1 Th, edges with 8 Th, and corners with 8 Th (Th–Te–Th 108 to 179°). Through its 8 Te, Th2 shares faces with 6 Th, edges with 12 Th, and corners with 8 Th. That count leaves out Bi.", "Weak moments appear on a coarse mesh of k-points, but not on the finest."], "on_the_method": {"known_error": "On compounds with a large volume per atom in our tests, it missed measured formation enthalpies by 0.06 eV per atom and volumes by 1.7% on average. Its competing phases and elements may have used any of our builds. Put on one zero, their energies agreed within 0.13 meV per atom in nine of ten, but about one magnetic run in fifty ended in another state."}}, "run_times": {"relaxation_and_ground_state": ["The learned potential PET-MAD, first guess at the structure, which DFT may not use (8 atoms): 9 s on 4 vCPUs (Intel Xeon).", "Our DFT code, r²SCAN+rVV10 single point, 9 runs (8 atoms): from 7 s (243 k-points, light settings) to 47 s (243 k-points, spin-polarised, light settings) on 4 vCPUs (Intel Xeon), summing to 4.0 min.", "Our DFT code, r²SCAN+rVV10 single point, 4 runs (spin-polarised): from 18 s (16 atoms, 100 k-points, light settings) to 2.1 min (8 atoms, 392 k-points) on 16 vCPUs (Intel Xeon), summing to 3.7 min.", "Our DFT code, r²SCAN+rVV10 relaxation, 2 runs (8 atoms, 196 k-points, spin-polarised, 5 steps): 21 to 36 s each on 16 vCPUs (Intel Xeon).", "Our DFT code, r²SCAN+rVV10 single point with band energies (8 atoms, 196 k-points, bands at 111 k-points): 13 s on 16 vCPUs (Intel Xeon).", "Our DFT code, r²SCAN+rVV10 single point with density of states (8 atoms, 98 k-points, 784-point k-mesh for the density of states): 11 s on 16 vCPUs (Intel Xeon).", "Our DFT code, r²SCAN+rVV10+SOC single point with density of states (8 atoms, 98 k-points, 784-point k-mesh for the density of states): 34 s on 16 vCPUs (Intel Xeon).", "Together these used 1.8 vCPU-hours."]}}